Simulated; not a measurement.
{"formula": "Rh3PdGa4", "space_group": "Pmmm", "property": "relaxed structure and formation energy", "method": {"name": "r²SCAN", "program": "dft", "known_error": "On alloys and other crystals with few anions or none in our tests, it missed measured formation enthalpies by 0.05 eV per atom and volumes by 1.5% on average. Its competing phases and elements may have used any of our builds. Put on one zero, their energies agreed within 0.13 meV per atom in nine of ten, but about one magnetic run in fifty ended in another state."}, "notes": ["A learned potential took the relaxation's first steps, and DFT finished it. No distortion of lower symmetry was looked for, except any that an order of spins or orbitals brings, so the crystal may be unstable against one.", "The hull is built from a list of measured and predicted phases of these elements, in the same method. Most of those were relaxed by a learned potential and then loosely by DFT, which in a few left the potential's cell as it was.", "In our tests the cohesive energies of 22 transition metals missed by 0.4 eV per atom on average, and a compound carries its elements' errors in proportion.", "The states at the Fermi level are averaged over about 0.1 eV.", "A label such as Rh1 counts that element's sites, in the structure's order.", "The formation energy is relative to fcc Rh, fcc Pd (ferromagnetic in r²SCAN, unlike the real metal; the moments lower that metal by about 10 meV per Pd atom) and α-Ga.", "Our list of phases has no other structure of this formula, so none was compared."], "values": {"formation_energy_eV_per_atom": -0.659, "energy_above_hull_meV_per_atom": 51, "cohesive_energy_eV_per_atom": 4.63, "band_gap_eV": 0.0, "states_at_fermi_level_per_eV_per_atom": 0.55, "unenhanced_sommerfeld_coefficient_mJ_per_K2_per_mol_of_atoms": 1.3, "density_g_per_cm3": 10.44, "volume_Å3_per_atom": 13.8, "magnetic_order": "none", "dimensions_of_bonding": 3, "is_polar": false, "nearest_neighbours_Å": {"Rh–Ga": 2.58, "Pd–Ga": 2.62}, "neighbours": {"Rh1": "8 Ga (4 at 2.58 and 4 at 2.62 Å) and 6 Rh (2 at 2.96 and 4 at 3.05 Å)", "Rh2": "8 Ga (2 at 2.61 and 6 at 2.62 Å), 4 Rh (2 at 2.96 and 2 at 3.05 Å) and 2 Pd at 3.06 Å", "Pd": "8 Ga (4 at 2.62 and 4 at 2.65 Å), 2 Pd at 2.96 Å and 4 Rh at 3.06 Å", "Ga1": "8 Rh (4 at 2.61 and 4 at 2.62 Å) and 6 Ga (2 at 2.96 and 4 at 3.03 Å)", "Ga2": "4 Pd at 2.62 Å, 4 Rh at 2.62 Å and 6 Ga (2 at 2.96 and 4 at 3.09 Å)", "Ga3": "6 Rh (2 at 2.58 and 4 at 2.62 Å), 2 Pd at 2.65 Å and 6 Ga (2 at 2.96, 2 at 3.03 and 2 at 3.09 Å)"}, "lowest_mixture_of_other_formulas": [{"formula": "RhGa", "space_group": "Pm-3m", "share_of_atoms": 0.75, "formation_energy_eV_per_atom": -0.727, "structure_is_from": "the Materials Project"}, {"formula": "PdGa", "space_group": "P2_13", "share_of_atoms": 0.25, "formation_energy_eV_per_atom": -0.656, "structure_is_from": "the Materials Project"}], "energy_above_that_mixture_meV_per_atom": 51}, "structure": {"cell": {"a": 2.955, "b": 4.317, "c": 8.652}, "sites": [["Rh", "1a", 0, 0, 0], ["Rh", "2r", 0, 0.5, 0.2494], ["Pd", "1c", 0, 0, 0.5], ["Ga", "1f", 0.5, 0.5, 0], ["Ga", "1h", 0.5, 0.5, 0.5], ["Ga", "2s", 0.5, 0, 0.245]], "relaxed_in": "r²SCAN", "before_relaxation": {"source": "a calculated one from the Alexandria database", "space_group": "Pmmm", "cell": {"a": 2.994, "b": 4.363, "c": 8.74}, "sites": [["Rh", "1a", 0, 0, 0], ["Rh", "2r", 0, 0.5, 0.2502], ["Pd", "1c", 0, 0, 0.5], ["Ga", "1f", 0.5, 0.5, 0], ["Ga", "1h", 0.5, 0.5, 0.5], ["Ga", "2s", 0.5, 0, 0.2452]]}}, "notes_on_the_results": {"notes": ["No lower state came from starting with parallel or opposed spins."]}, "run_times": {"relaxation_and_ground_state": ["The learned potential PET-MAD, first guess at the structure, which DFT may not use (8 atoms): 19 s on 4 vCPUs (AMD EPYC).", "r²SCAN single point, 11 runs: from 8 s (8 atoms, 80 k-points, spin-polarised) to 34 s (16 atoms, 128 k-points, spin-polarised, light settings) on 4 vCPUs (AMD EPYC), summing to 2.9 min.", "r²SCAN single point, 3 runs (16 atoms, spin-polarised, light settings): from 13 s (144 k-points) to 18 s (140 k-points) on 16 vCPUs (AMD EPYC), summing to 44 s.", "r²SCAN relaxation, 2 runs (8 atoms): 10 s (324 k-points, 6 steps) and 14 s (768 k-points, 4 steps) on 16 vCPUs (AMD EPYC).", "r²SCAN single point with band energies (8 atoms, 420 k-points, bands at 336 k-points): 10 s on 16 vCPUs (AMD EPYC).", "Together these used 34 vCPU-minutes."]}}